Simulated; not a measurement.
{"material": "amorphous SiO₂/largely crystalline HfO₂ with an oxide layer of 75% Mg and 25% Ta", "family": "dipole layers between amorphous silica and largely crystalline hafnia", "design": {"dopant": "Mg", "codopant": "Ta", "share": 25}, "added_cations_1e14_per_cm2": {"Mg": 5.44, "Ta": 1.81}, "method": "Learned potentials made this structure. NEP89 quenched the two films, and PET-MAD relaxed them, and then, with every mass set to 25 u, melted the middle of the stack at 5000 K, held it at 3200 K for 4.5 ps, cooled it to 1400 K in 9 ps and then to 100 K, and relaxed it. r²SCAN at 500 eV (PAW, Γ point, dipole correction) then relaxed it for up to 12 steps, towards 0.12 eV/Å. Atoms tagged 0 stayed where the potentials put them, and those tagged 2 moved as one body. The undoped stacks' and crystalline oxides' values were calculated beforehand in the DFT code, with the same PAW files. A threshold shift is the vacuum step of a blank, which is the same stack with a layer of HfO₂, less this stack's.", "check_against_measurements": "This method missed its check: for six elements, differences between mean shifts were 0.32 V off, where 0.25 was allowed and predicting no change gives 0.44. That supports a large change's direction, and not its size. The other quantities are unchecked.", "limits": "There is no silicon channel, gate metal or fixed charge, and the layer was put at the interface by hand. The potentials have no explicit long-range electrostatics. PET-MAD's energies favour large dipoles more than r²SCAN's do, so it probably exaggerates differences between layers. The slab's free faces can set its gap. The melt's height is fixed by an assumed volume for each oxide, which the added thickness mostly repeats.", "note": "This is one small glass. Its step scatters from glass to glass by 0.6 to 1.2 V, depending on the layer, so only the mean of many is a prediction. A state's shares are as the DFT code divides it among the atoms, and another division would give other shares.", "zero_of_the_shifts": "The blank only adds HfO₂ to HfO₂, which should shift nothing, yet its vacuum step lies 0.26 ± 0.05 V from that of the stack with no layer, for an unknown cause. So the zero of these shifts is unsure by about that much, and those from the blank were mostly more negative than the measured ones.", "threshold_shift_of_all_cells_V": {"mean": -0.267, "standard_error": 0.081, "cells": 128, "mean_from_the_stack_with_no_layer": -0.003}, "r2SCAN": {"vacuum_step_hafnia_less_silica_eV": -1.719, "slab_gap_eV": 3.598, "highest_filled_state_shares": {"O": 0.95, "Si": 0.03, "Hf": 0.0, "Mg": 0.02, "Ta": 0.0}, "lowest_empty_state_shares": {"O": 0.34, "Si": 0.02, "Hf": 0.09, "Mg": 0.0, "Ta": 0.55}, "threshold_shift_V": 0.429, "largest_force_left_eV_per_angstrom": 0.086, "dopants": {"Mg": {"effective_coordination_number": 3.87, "oxygen_bond_angstrom": 1.974, "share_of_its_oxygens_on_Si": 0.55, "share_of_its_oxygens_on_Hf": 0.55}, "Ta": {"effective_coordination_number": 5.73, "oxygen_bond_angstrom": 1.981, "share_of_its_oxygens_on_Si": 0.17, "share_of_its_oxygens_on_Hf": 0.75}}, "Si_O_Si_bridges": 42, "oxygens_on_one_Si": 12, "O_O_bonds": 0}, "structure_from_the_learned_potentials": {"cell_angstrom": [10.5, 10.5, 29.0], "elements": "O Si O Si O O O Si Si Si Si O O O O O O O Si O O O O O O O O Si Si O O O Si Si Si Si O O O O O Si O Si Si O O Si O O O Si Si Si O O Si O O O O O O O O O O Si Si O O Si O O O Hf Hf O O O O Hf Hf O O Hf O O O Hf Hf O Hf O O O O O O Hf Hf Hf O Hf Hf O O O O O O O O O Hf Hf Hf O O O O Hf Hf O O O Hf O O Hf O Hf Hf O Hf O O O O Hf O O O O Mg Mg O O O Ta Mg Ta O Mg O O Mg O Mg O O O O", "tags": "0001110010001000011100110010001011000011000011100001111111001111101111101221112211222212211111211122221112111111111222212222221111212121221222221111111111111111111", "positions_angstrom": [[5.39, 8.342, 6.077], [2.246, 3.444, 6.161], [2.34, 6.485, 8.145], [5.068, 8.543, 12.189], [9.096, 5.233, 10.95], [5.588, 9.927, 12.85], [1.194, 2.421, 5.443], [0.856, 8.887, 6.659], [7.81, 4.461, 10.327], [4.861, 2.137, 6.775], [2.404, 6.354, 6.516], [0.125, 1.775, 7.768], [9.634, 9.645, 10.726], [1.341, 10.381, 6.222], [5.27, 7.155, 8.393], [6.27, 3.005, 6.787], [5.158, 4.375, 8.636], [3.342, 3.866, 10.09], [1.499, 1.792, 11.609], [5.901, 7.191, 12.556], [3.773, 2.955, 5.868], [7.704, 4.504, 8.671], [4.171, 7.013, 15.258], [3.897, 5.406, 12.122], [3.962, 6.274, 6.147], [1.108, 8.76, 8.257], [2.187, 8.025, 10.512], [6.443, 4.4, 7.64], [5.823, 9.786, 6.691], [7.312, 9.922, 6.102], [9.955, 0.871, 14.63], [1.628, 7.661, 5.921], [5.575, 5.609, 12.389], [6.931, 1.792, 11.186], [0.986, 2.712, 8.748], [5.941, 8.342, 9.248], [6.418, 5.698, 6.648], [5.719, 9.681, 8.319], [1.761, 0.331, 12.131], [9.806, 8.225, 15.141], [4.353, 1.982, 8.327], [0.433, 1.247, 6.265], [5.031, 0.62, 6.217], [8.786, 10.09, 6.654], [3.517, 8.376, 14.688], [5.021, 8.57, 10.594], [3.633, 8.242, 13.008], [1.553, 7.498, 9.158], [9.752, 8.802, 6.392], [9.444, 0.815, 5.803], [1.853, 4.984, 5.826], [2.833, 4.241, 11.542], [0.104, 5.192, 10.347], [0.65, 7.703, 14.498], [0.133, 2.534, 11.907], [2.643, 2.874, 12.33], [5.503, 0.063, 14.368], [5.472, 2.369, 10.67], [0.121, 3.906, 9.396], [8.699, 10.322, 8.27], [7.504, 8.379, 9.65], [6.489, 5.025, 11.182], [7.251, 1.83, 12.816], [0.251, 6.594, 9.583], [1.665, 1.856, 9.945], [2.088, 3.343, 7.76], [1.451, 5.172, 11.4], [8.382, 9.816, 9.802], [4.601, 3.088, 9.47], [7.993, 2.896, 10.649], [7.309, 0.38, 10.513], [5.295, 6.881, 6.791], [6.117, 7.433, 19.818], [7.74, 0.468, 23.553], [7.412, 9.218, 21.739], [7.031, 3.918, 18.141], [7.232, 0.673, 18.249], [0.876, 0.519, 19.913], [10.181, 0.473, 23.502], [4.884, 9.225, 21.543], [6.447, 9.278, 17.95], [1.532, 4.852, 16.174], [1.05, 3.968, 22.028], [2.489, 3.967, 23.554], [4.931, 7.473, 23.501], [8.886, 5.719, 23.128], [0.884, 9.274, 17.913], [7.74, 3.968, 23.557], [2.163, 2.218, 21.74], [10.102, 2.132, 19.399], [7.159, 7.275, 18.049], [8.988, 7.814, 18.597], [7.146, 2.327, 14.967], [5.848, 2.172, 17.942], [2.49, 0.468, 23.554], [8.252, 2.647, 19.046], [1.529, 2.865, 15.387], [8.891, 0.233, 19.221], [7.412, 2.22, 21.741], [3.635, 5.718, 23.129], [3.636, 9.217, 23.128], [6.3, 3.97, 22.029], [0.739, 7.428, 19.93], [10.272, 5.779, 19.144], [10.153, 9.18, 19.42], [2.162, 9.218, 21.74], [4.396, 9.653, 15.125], [8.301, 5.461, 18.524], [3.392, 3.994, 19.461], [0.412, 3.971, 19.776], [6.521, 3.928, 16.092], [5.974, 4.004, 19.878], [5.08, 1.629, 14.686], [3.523, 0.457, 19.762], [4.42, 2.271, 19.388], [1.049, 0.469, 22.029], [8.886, 2.219, 23.13], [10.181, 3.974, 23.498], [10.135, 2.226, 21.544], [1.29, 6.044, 17.789], [7.741, 7.468, 23.554], [1.05, 7.469, 22.026], [8.886, 9.218, 23.129], [2.49, 7.467, 23.552], [10.134, 9.228, 21.542], [10.134, 5.727, 21.543], [4.766, 9.204, 19.369], [0.796, 7.873, 12.904], [6.058, 0.469, 19.9], [4.452, 5.627, 19.563], [2.162, 5.717, 21.74], [2.191, 0.346, 18.222], [6.3, 7.469, 22.028], [3.479, 9.334, 17.821], [6.299, 0.468, 22.028], [5.579, 5.607, 17.847], [7.413, 5.718, 21.742], [10.181, 7.474, 23.499], [3.58, 7.398, 19.445], [3.635, 2.218, 23.13], [4.885, 2.224, 21.546], [4.93, 3.973, 23.501], [4.931, 0.47, 23.5], [4.884, 5.727, 21.544], [2.297, 6.954, 12.099], [3.564, 2.52, 15.749], [10.253, 4.072, 16.819], [1.992, 8.492, 15.161], [7.023, 0.069, 14.964], [5.384, 5.578, 15.702], [2.149, 7.792, 18.163], [10.239, 2.334, 15.871], [3.657, 4.534, 16.026], [8.866, 9.812, 14.943], [5.778, 4.972, 13.868], [1.043, 6.118, 14.807], [9.298, 1.984, 12.988], [6.748, 6.842, 16.096], [0.831, 9.305, 11.499], [8.911, 3.173, 14.572], [8.197, 1.698, 16.605], [3.251, 1.899, 17.592], [0.377, 1.537, 17.569]]}, "structure_after_r2SCAN": {"cell_angstrom": [10.5, 10.5, 29.0], "elements": "O Si O Si O O O Si Si Si Si O O O O O O O Si O O O O O O O O Si Si O O O Si Si Si Si O O O O O Si O Si Si O O Si O O O Si Si Si O O Si O O O O O O O O O O Si Si O O Si O O O Hf Hf O O O O Hf Hf O O Hf O O O Hf Hf O Hf O O O O O O Hf Hf Hf O Hf Hf O O O O O O O O O Hf Hf Hf O O O O Hf Hf O O O Hf O O Hf O Hf Hf O Hf O O O O Hf O O O O Mg Mg O O O Ta Mg Ta O Mg O O Mg O Mg O O O O", "tags": "0001110010001000011100110010001011000011000011100001111111001111101111101221112211222212211111211122221112111111111222212222221111212121221222221111111111111111111", "positions_angstrom": [[5.39, 8.342, 6.077], [2.246, 3.444, 6.161], [2.34, 6.485, 8.145], [5.026, 8.369, 12.21], [9.057, 5.206, 10.934], [5.628, 9.653, 12.976], [1.194, 2.421, 5.443], [0.856, 8.887, 6.659], [7.785, 4.422, 10.315], [4.861, 2.137, 6.775], [2.404, 6.354, 6.516], [0.125, 1.775, 7.768], [9.512, 9.816, 10.818], [1.341, 10.381, 6.222], [5.27, 7.155, 8.393], [6.27, 3.005, 6.787], [5.158, 4.375, 8.636], [3.253, 3.864, 10.023], [1.46, 1.77, 11.626], [5.838, 7.02, 12.59], [3.773, 2.955, 5.868], [7.704, 4.504, 8.671], [3.84, 6.686, 15.116], [3.827, 5.384, 12.013], [3.962, 6.274, 6.147], [1.108, 8.76, 8.257], [2.2, 8.052, 10.484], [6.443, 4.4, 7.64], [5.823, 9.786, 6.691], [7.312, 9.922, 6.102], [9.49, 0.645, 14.446], [1.628, 7.661, 5.921], [5.494, 5.47, 12.295], [6.792, 1.742, 11.096], [0.986, 2.712, 8.748], [5.941, 8.342, 9.248], [6.418, 5.698, 6.648], [5.719, 9.681, 8.319], [1.73, 0.307, 12.145], [9.552, 7.963, 14.872], [4.353, 1.982, 8.327], [0.433, 1.247, 6.265], [5.031, 0.62, 6.217], [8.786, 10.09, 6.654], [3.304, 8.128, 14.629], [5.047, 8.5, 10.62], [3.548, 8.112, 12.952], [1.553, 7.498, 9.158], [9.752, 8.802, 6.392], [9.444, 0.815, 5.803], [1.853, 4.984, 5.826], [2.766, 4.213, 11.488], [0.062, 5.196, 10.334], [0.433, 7.516, 14.259], [0.106, 2.51, 11.966], [2.62, 2.859, 12.306], [5.312, -0.214, 14.449], [5.364, 2.402, 10.667], [0.121, 3.906, 9.396], [8.699, 10.322, 8.27], [7.51, 8.376, 9.64], [6.434, 4.988, 11.079], [7.072, 1.586, 12.702], [0.238, 6.608, 9.59], [1.619, 1.838, 9.959], [2.088, 3.343, 7.76], [1.39, 5.141, 11.383], [8.321, 9.844, 9.785], [4.538, 3.111, 9.44], [7.925, 2.856, 10.704], [7.147, 0.378, 10.346], [5.295, 6.881, 6.791], [5.756, 6.85, 19.533], [7.307, -0.146, 23.213], [6.979, 8.604, 21.399], [6.728, 3.291, 17.869], [6.796, 0.1, 17.827], [0.441, -0.084, 19.577], [9.748, -0.142, 23.162], [4.45, 8.61, 21.203], [6.046, 8.672, 17.665], [1.314, 4.554, 15.779], [0.616, 3.353, 21.688], [2.056, 3.352, 23.215], [4.497, 6.858, 23.161], [8.452, 5.104, 22.788], [0.524, 8.72, 17.594], [7.307, 3.353, 23.217], [1.729, 1.603, 21.4], [9.65, 1.514, 19.093], [6.818, 6.703, 17.791], [8.679, 7.196, 18.139], [6.936, 2.134, 14.752], [5.45, 1.618, 17.554], [2.057, -0.148, 23.214], [7.768, 1.985, 18.946], [1.185, 2.562, 15.106], [8.536, -0.396, 18.606], [6.979, 1.605, 21.401], [3.201, 5.103, 22.789], [3.202, 8.602, 22.788], [5.866, 3.355, 21.689], [0.342, 6.8, 19.558], [9.978, 5.107, 18.61], [9.762, 8.562, 19.056], [1.729, 8.604, 21.4], [4.188, 9.374, 15.143], [7.937, 4.852, 18.231], [2.99, 3.409, 19.111], [-0.001, 3.356, 19.426], [6.175, 3.584, 15.854], [5.546, 3.412, 19.536], [4.869, 1.342, 14.514], [3.118, -0.095, 19.432], [4.042, 1.706, 19.034], [0.615, -0.146, 21.689], [8.453, 1.604, 22.79], [9.748, 3.359, 23.158], [9.702, 1.611, 21.204], [1.196, 5.529, 17.48], [7.307, 6.853, 23.214], [0.616, 6.854, 21.686], [8.452, 8.603, 22.789], [2.056, 6.852, 23.212], [9.7, 8.613, 21.202], [9.7, 5.112, 21.203], [4.402, 8.624, 19.05], [0.627, 7.784, 12.687], [5.684, -0.101, 19.52], [4.046, 5.041, 19.226], [1.729, 5.102, 21.4], [1.809, -0.197, 17.897], [5.866, 6.854, 21.688], [3.1, 8.764, 17.529], [5.866, -0.147, 21.688], [5.222, 5.124, 17.542], [6.979, 5.103, 21.402], [9.748, 6.859, 23.159], [3.232, 6.846, 19.212], [3.202, 1.603, 22.79], [4.451, 1.609, 21.206], [4.497, 3.358, 23.161], [4.497, -0.145, 23.16], [4.45, 5.112, 21.204], [2.214, 6.913, 12.014], [3.229, 2.119, 15.456], [10.022, 3.852, 16.659], [1.751, 8.312, 14.959], [6.761, -0.181, 15.246], [5.077, 5.214, 15.478], [1.802, 7.278, 17.986], [9.914, 2.097, 15.67], [3.351, 4.133, 15.675], [8.546, 9.5, 14.696], [5.629, 4.64, 13.668], [0.85, 5.928, 14.497], [9.122, 1.82, 12.751], [6.451, 6.451, 15.816], [0.769, 9.323, 11.439], [8.684, 3.025, 14.364], [7.92, 1.749, 16.502], [2.882, 1.331, 17.228], [0.036, 1.131, 17.263]]}, "run_times": ["melt and quench of 2 cells with the learned potential PET-MAD, 64 runs (163 atoms): 2,509 to 5,820 s each on 4 vCPUs (AMD EPYC, Intel Xeon).", "r²SCAN relaxation, 128 runs (163 atoms): 96 to 949 s each on 16 vCPUs (AMD EPYC, Intel Xeon).", "HSE06 single point, 4 runs (163 atoms): 372 to 1,101 s each on 16 vCPUs (AMD EPYC, Intel Xeon)."]}